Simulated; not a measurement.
{"layers_of": "NH", "formula": "HN", "series": "Only the coverage changes.", "face": "IrAl(110)", "about": "Part of a network of reactions for the thermal atomic layer deposition of IrAl on itself. The slab was cut from the crystal at rev-vdW-DF2's lattice (a = 3.006 Å), and is 6.5 Å thick, with its lowest 50% of atoms held and Al and Ir outermost. In rev-vdW-DF2 it had the lowest surface energy, by only 1 to 3%, of 8 endings of 5 low-index faces that aren't polar, each in its smallest cell, at chemical potentials midway between those of the film's equilibria with its two neighbouring solids. In rev-vdW-DF2's tests of this slab with Cl, CO and an adatom, a finer k-mesh than the energies' moved an energy of adsorption by up to 0.04 eV (2.2%), a wider cell (where the site was the same) by 0.02 eV (1.0%), and more held layers by 0.08 eV (4.1%), where the percentages are of those energies' mean size.", "method": "Plane-wave PAW DFT in our DFT code. rev-vdW-DF2 made the structures and vibrations, from starts that learned potentials proposed, and r²SCAN+rVV10, optB88-vdW and RPBE are single points on those structures. optB88-vdW is close kin to rev-vdW-DF2, so their agreement shows little. RPBE has no dispersion, so it binds large fragments too weakly, to the slab and to each other. A star marks what is adsorbed. Energies are electronic, with no zero-point energy unless they say so. PET-MAD ran with D3 dispersion. The slab is Al32Ir32, with its lowest 32 atoms held, in a cell of 1.02 nm² by 22.5 Å, with a dipole correction. Its k-mesh is 2×2 shifted for structures and 3×3 for energies, which are extrapolated from a Gaussian smearing of 0.2 eV. Each energy had a search for lower electronic states. rev-vdW-DF2's also tested for a magnet, and the other methods have spin only where it found one. Each layer is the lowest that was found with every copy whole and touching the slab, and with no atom of the slab over about 1.8 Å from its site. It has to repeat with the cell, so an order that doesn't fit is missed. Copies may not come within bonding distance, of about 1.25 single bonds, except by metal, Si or B atoms, or as bare P. Nothing here tests a layer against breaking up, or against a compound of the film.", "known_errors": ["Against 9 binding energies of H, O and small molecules on Ru, Rh and Ir, derived from measurements, the mean absolute error was 0.33 eV (29% of the mean size) in rev-vdW-DF2, 0.49 (43%) in r²SCAN+rVV10, 0.33 (29%) in optB88-vdW and 0.29 (25%) in RPBE. In rev-vdW-DF2, all of them were too strong. RPBE's error is mostly that of NH₃ and two alkanes, which it binds too weakly or not at all. In rev-vdW-DF2, 7 differences between them of over 0.2 eV (0.61 on average) were 25% off, and 100% had the right sign. So rev-vdW-DF2 missed our pass mark (0.2 eV and 25%, with differences under 50% off and 85% right in sign). Trends between faces are barely tested. No measured case had a halogen, a precursor or a large ligand, or was on Mo or a compound.", "Against the 7 densest layers seen in vacuum on Ru and Rh, the mean absolute error was 0.10 of a layer (17% of the mean size) in rev-vdW-DF2, 0.14 (23%) in r²SCAN+rVV10, 0.10 (17%) in optB88-vdW and 0.08 (14%) in RPBE. Ours end where one more molecule binds by under 30 kT, partly at assumed temperatures, and Cl's and Br's were 56% and 31% too dense in rev-vdW-DF2, though slow sticking may limit the measured ones. Against 2 measured falls of binding with coverage on Ru, the mean absolute error was 0.18 eV (41% of the mean size) in rev-vdW-DF2, 0.15 (34%) in r²SCAN+rVV10, 0.18 (40%) in optB88-vdW and 0.07 (16%) in RPBE. So rev-vdW-DF2 met our pass mark (20% in the layers, and 0.2 eV and 50% in the falls). No measured case was of a large ligand, or on Mo or a compound.", "For 42 random fragments and faces, a search twice as long from another seed differed by 0.010 eV a copy on average over 216 counts (4% of their mean change with coverage), and 0.24 at worst, where no atom of the slab had moved by over 0.8 Å. Where one had, it was 0.037 eV a copy on average over 69 counts (11% of their mean change with coverage), and 0.23 at worst.", "In 54 random cases with no spin in the narrower cells, VASP's r²SCAN+rVV10 gave the changes in a copy's mean energy with coverage within 0.011 eV of this program's on average (2.4% of their mean size), and 0.05 eV at worst."], "search": "At each count the learned potential PET-MAD began 80 to 96 relaxations, of ordered and random arrangements and of changes to the lowest. Another learned potential also ranked the lowest, with short anneals. DFT relaxed up to 4 of each count, and a lower one may exist.", "reaction": "NH3(g) → NH* + H2(g)", "how_to_read": "A further copy's energy is the mean for those added since the row before. Structures have z from the clean slab's highest atom. Distances between copies leave out H. Only the last listed copy vibrates, with everything else still, and it needn't be a typical one.", "clean_face_in_rev-vdW-DF2": {"sides_Å": [[10.41, 0.0], [-3.47, 9.82]], "repeats_of_its_smallest_cell": 8, "work_function_eV": 5.22, "highest_atoms_Å": "Al 6.94 6.14 -2.25; Al 1.74 6.14 -2.25; Al 5.21 3.68 -2.25; Al 8.68 1.23 -2.25; Al 0.00 3.68 -2.25; Al 3.47 1.23 -2.25; Al 3.47 8.59 -2.25; Al -1.74 8.59 -2.25; Ir 4.34 6.14 -2.33; Ir -0.87 6.14 -2.33; Ir 2.60 3.68 -2.33; Ir 6.08 1.23 -2.33; Ir 7.81 3.68 -2.33; Ir 0.87 1.23 -2.33; Ir 0.87 8.59 -2.33; Ir 6.08 8.59 -2.33; Al 5.21 7.36 0.00; Al 0.00 7.36 0.00; Al 3.47 4.91 0.00; Al 6.94 2.45 0.00; Al -1.73 4.91 0.00; Al 1.74 2.45 0.00; Al 5.21 0.00 0.00; Al 0.00 0.00 0.00; Ir 6.08 4.91 -0.25; Ir 0.87 4.91 -0.25; Ir 4.34 2.45 -0.24; Ir 7.81 0.00 -0.24; Ir -0.87 2.45 -0.24; Ir 2.60 0.00 -0.24; Ir 2.60 7.36 -0.25; Ir -2.60 7.36 -0.25"}, "layers": [{"copies": 1, "per_nm²": 1.0, "each_further_copy_eV": {"rev-vdW-DF2": -0.12, "r²SCAN+rVV10": -0.13, "optB88-vdW": -0.2, "RPBE": 0.4, "range": "0.60 eV, 282% of their mean size (0.08 eV without RPBE)", "signs": "differ, but only by RPBE's"}, "in_rev-vdW-DF2": {"copies_by_their_bonds": {"N to 2 Al and 1 Ir": 1}, "bonds_to_the_slab_Å": {"N–Al": "1.91", "N–Ir": "2.21"}, "mean_bader_charge_e": -1.26, "work_function_eV": 4.89, "largest_move_of_a_slab_atom_Å": 0.13, "the_last_copy's_wavenumbers_cm-1": "250 479 489 763 825 3388", "structure_Å": "N 1.20 8.35 1.04; H 1.35 8.25 2.05"}}, {"copies": 4, "per_nm²": 3.9, "each_further_copy_eV": {"rev-vdW-DF2": -0.13, "r²SCAN+rVV10": -0.15, "optB88-vdW": -0.23, "RPBE": 0.42, "range": "0.65 eV, 280% of their mean size (0.10 eV without RPBE)", "signs": "differ, but only by RPBE's"}, "mean_of_all_copies_eV": {"rev-vdW-DF2": -0.13, "r²SCAN+rVV10": -0.15, "optB88-vdW": -0.22, "RPBE": 0.42}, "in_rev-vdW-DF2": {"copies_by_their_bonds": {"N to 2 Al and 1 Ir": 4}, "bonds_to_the_slab_Å": {"N–Al": "1.88", "N–Ir": "2.17"}, "to_the_nearest_other_copy_Å": "3.00 to 3.01", "mean_bader_charge_e": -1.3, "work_function_eV": 4.27, "largest_move_of_a_slab_atom_Å": 0.22, "the_last_copy's_wavenumbers_cm-1": "328 508 554 763 795 3383", "structure_Å": "N 1.30 8.29 1.09; H 1.51 8.14 2.08; N 6.50 0.93 1.09; H 6.72 0.77 2.08; N 8.23 3.38 1.09; H 8.45 3.23 2.08; N -0.44 5.84 1.09; H -0.23 5.68 2.08"}}, {"copies": 6, "per_nm²": 5.9, "each_further_copy_eV": {"rev-vdW-DF2": -0.17, "r²SCAN+rVV10": -0.28, "optB88-vdW": -0.23, "RPBE": 0.34, "range": "0.62 eV, 243% of their mean size (0.11 eV without RPBE)", "signs": "differ, but only by RPBE's"}, "mean_of_all_copies_eV": {"rev-vdW-DF2": -0.14, "r²SCAN+rVV10": -0.19, "optB88-vdW": -0.23, "RPBE": 0.39}, "in_rev-vdW-DF2": {"copies_by_their_bonds": {"N to 2 Al and 1 Ir": 6}, "bonds_to_the_slab_Å": {"N–Al": "1.88 to 1.90", "N–Ir": "2.15 to 2.34"}, "to_the_nearest_other_copy_Å": "2.99 to 3.16", "mean_bader_charge_e": -1.28, "work_function_eV": 3.79, "largest_move_of_a_slab_atom_Å": 0.32, "the_last_copy's_wavenumbers_cm-1": "170 492 538 789 791 3376", "structure_Å": "N 6.50 8.30 1.08; H 6.73 8.18 2.07; N 4.84 5.79 1.15; H 5.14 5.62 2.12; N 3.10 3.32 1.15; H 3.37 3.10 2.12; N 1.28 0.93 1.08; H 1.47 0.75 2.07; N 6.07 1.14 0.94; H 6.10 1.14 1.97; N 7.89 3.72 0.94; H 7.90 3.68 1.97"}}, {"copies": 8, "per_nm²": 7.8, "each_further_copy_eV": {"rev-vdW-DF2": 0.04, "r²SCAN+rVV10": -0.07, "optB88-vdW": -0.03, "RPBE": 0.55, "range": "0.62 eV, 359% of their mean size (0.11 eV without RPBE)", "signs": "differ"}, "mean_of_all_copies_eV": {"rev-vdW-DF2": -0.1, "r²SCAN+rVV10": -0.16, "optB88-vdW": -0.18, "RPBE": 0.43}, "in_rev-vdW-DF2": {"copies_by_their_bonds": {"N to 2 Al and 1 Ir": 7, "N to 2 Al and 2 Ir": 1}, "bonds_to_the_slab_Å": {"N–Al": "1.85 to 1.88", "N–Ir": "2.15 to 2.45"}, "to_the_nearest_other_copy_Å": "3.01 to 3.11", "mean_bader_charge_e": -1.28, "work_function_eV": 3.35, "largest_move_of_a_slab_atom_Å": 0.36, "the_last_copy_is_bonded": "N to 2 Al and 1 Ir", "the_last_copy's_wavenumbers_cm-1": "154 507 595 770 781 3386", "structure_Å": "N 6.02 8.63 0.92; H 6.03 8.62 1.95; N 4.80 5.81 1.12; H 5.09 5.71 2.10; N 3.21 3.25 1.25; H 3.58 3.00 2.18; N 1.33 0.90 1.12; H 1.53 0.65 2.10; N 6.11 1.20 0.97; H 6.10 1.21 2.00; N 7.94 3.63 0.96; H 7.96 3.55 1.98; N -1.46 6.56 1.18; H -1.72 6.74 2.15; N 0.97 8.48 0.96; H 1.06 8.48 1.98"}}, {"copies": 10, "per_nm²": 9.8, "mean_of_all_copies_eV": {"rev-vdW-DF2": -0.04, "r²SCAN+rVV10": -0.1, "optB88-vdW": -0.13, "RPBE": 0.49}, "in_rev-vdW-DF2": {"copies_by_their_bonds": {"N to 2 Al and 1 Ir": 7, "N to 1 Al and 2 Ir": 2, "N to 2 Al and 2 Ir": 1}, "bonds_to_the_slab_Å": {"N–Al": "1.83 to 1.91", "N–Ir": "2.08 to 2.38"}, "to_the_nearest_other_copy_Å": "2.86 to 3.10", "mean_bader_charge_e": -1.23, "work_function_eV": 3.05, "largest_move_of_a_slab_atom_Å": 1.13, "the_last_copy_is_bonded": "N to 2 Al and 2 Ir", "the_last_copy's_wavenumbers_cm-1": "235 459 597 853 866 3304", "structure_Å": "N 5.53 9.30 1.40; H 5.33 9.98 2.13; N 8.50 3.20 1.26; H 8.80 2.98 2.21; N 0.70 8.71 0.94; H 0.68 8.73 1.97; N 6.25 6.57 0.95; H 6.62 6.35 1.88; N 4.57 4.19 0.95; H 4.90 3.91 1.88; N -0.95 6.14 0.99; H -0.92 6.21 2.01; N 6.06 1.30 0.99; H 6.01 1.24 2.01; N 3.34 6.84 1.78; H 2.69 7.30 2.42; N 1.75 3.96 1.40; H 1.05 3.92 2.13; N 0.92 1.19 0.84; H 0.89 1.21 1.87"}}, {"copies": 12, "per_nm²": 11.7, "mean_of_all_copies_eV": {"rev-vdW-DF2": 0.13, "r²SCAN+rVV10": 0.07, "optB88-vdW": 0.05, "RPBE": 0.68}, "in_rev-vdW-DF2": {"copies_by_their_bonds": {"N to 2 Al and 1 Ir": 6, "N to 1 Al and 2 Ir": 3, "N to 2 Al and 2 Ir": 3}, "bonds_to_the_slab_Å": {"N–Al": "1.81 to 2.36", "N–Ir": "2.05 to 2.35"}, "to_the_nearest_other_copy_Å": "2.73 to 2.98", "mean_bader_charge_e": -1.18, "work_function_eV": 2.96, "largest_move_of_a_slab_atom_Å": 1.12, "the_last_copy_is_bonded": "N to 2 Al and 2 Ir", "the_last_copy's_wavenumbers_cm-1": "437 559 561 796 988 3290", "structure_Å": "N 1.92 4.00 1.32; H 1.32 4.10 2.14; N 8.25 3.37 1.18; H 8.52 3.09 2.13; N 3.34 6.77 1.68; H 2.68 7.12 2.38; N -0.42 5.82 1.18; H -0.08 5.66 2.13; N -2.42 8.83 1.01; H -2.12 8.56 1.96; N 5.15 9.33 1.69; H 4.59 9.83 2.38; N 0.88 8.53 0.89; H 0.88 8.48 1.92; N 0.35 1.76 1.32; H 0.05 2.30 2.14; N 6.13 1.23 0.89; H 6.18 1.25 1.92; N 6.24 6.63 0.93; H 6.57 6.40 1.88; N 4.76 4.25 1.01; H 5.11 4.06 1.96; N 3.22 1.40 0.55; H 3.37 1.30 1.57"}}, {"copies": 13, "per_nm²": 12.7, "mean_of_all_copies_eV": {"rev-vdW-DF2": 0.23, "r²SCAN+rVV10": 0.19, "optB88-vdW": 0.14, "RPBE": 0.8}, "in_rev-vdW-DF2": {"copies_by_their_bonds": {"N to 2 Al and 1 Ir": 8, "N to 1 Al and 2 Ir": 4, "N to 2 Al and 2 Ir": 1}, "bonds_to_the_slab_Å": {"N–Al": "1.80 to 1.94", "N–Ir": "2.02 to 2.35"}, "to_the_nearest_other_copy_Å": "2.66 to 2.98", "mean_bader_charge_e": -1.18, "work_function_eV": 3.23, "largest_move_of_a_slab_atom_Å": 1.27, "the_last_copy_is_bonded": "N to 2 Al and 1 Ir", "the_last_copy's_wavenumbers_cm-1": "365 493 587 759 877 3377", "structure_Å": "N 6.06 6.44 0.94; H 6.35 6.16 1.89; N -2.21 8.92 0.64; H -2.35 9.03 1.66; N 0.83 6.78 0.63; H 1.08 6.60 1.61; N 8.03 3.52 1.00; H 8.16 3.31 2.00; N 1.59 4.35 1.85; H 0.89 4.79 2.45; N 0.40 9.24 1.53; H 0.21 9.87 2.31; N 4.57 4.13 0.98; H 5.00 3.83 1.87; N 5.42 9.23 1.37; H 5.09 9.80 2.16; N 0.04 1.63 1.37; H -0.60 1.76 2.16; N 3.37 6.87 1.85; H 2.72 7.39 2.44; N 2.89 1.96 0.94; H 3.25 1.78 1.89; N 6.30 1.07 1.00; H 6.53 1.02 2.00; N -1.63 6.36 1.53; H -2.30 6.33 2.31"}}, {"copies": 14, "per_nm²": 13.7, "mean_of_all_copies_eV": {"rev-vdW-DF2": 0.35, "r²SCAN+rVV10": 0.34, "optB88-vdW": 0.24, "RPBE": 0.89}, "in_rev-vdW-DF2": {"copies_by_their_bonds": {"N to 2 Al and 1 Ir": 5, "N to 1 Al and 2 Ir": 4, "N to 2 Al and 2 Ir": 3, "N to 2 Al": 2}, "bonds_to_the_slab_Å": {"N–Al": "1.83 to 2.38", "N–Ir": "2.04 to 2.35"}, "to_the_nearest_other_copy_Å": "2.70 to 3.03", "mean_bader_charge_e": -1.17, "work_function_eV": 3.79, "largest_move_of_a_slab_atom_Å": 1.49, "the_last_copy_is_bonded": "N to 2 Al and 1 Ir", "the_last_copy's_wavenumbers_cm-1": "371 478 618 800 942 3349", "structure_Å": "N 6.46 6.54 0.81; H 6.55 6.50 1.84; N 1.03 6.52 0.89; H 1.40 6.35 1.85; N 2.95 1.70 0.83; H 3.40 1.50 1.74; N -2.27 8.92 0.81; H -2.21 8.84 1.84; N -1.43 6.53 2.68; H -1.16 6.35 3.64; N 0.11 1.67 1.52; H -0.61 1.83 2.23; N -0.59 4.22 0.90; H -0.31 3.92 1.85; N 8.80 -0.70 1.28; H 8.40 -0.41 2.18; N 4.58 4.02 0.83; H 4.93 3.66 1.74; N 6.16 1.17 0.88; H 6.21 1.14 1.91; N 2.34 3.87 2.61; H 1.91 4.18 3.49; N 7.22 3.92 1.53; H 6.53 3.90 2.29; N 3.67 6.70 1.52; H 3.27 7.33 2.23; N 0.45 9.07 1.53; H 0.24 9.73 2.29"}}], "denser_layers": "With 16 copies DFT's relaxations left no such layer: one of the slab's atoms left its site (5 starts). So the last row is where the search ended, and a real layer may saturate before or after it.", "whether_the_methods_agree_on_further_copies": {"margin_eV": 0.05, "on_each_member's_sign": {"agree": 0, "disagree": 4}, "on_each_pair's_order": {"agree": 3, "disagree": 0, "too_close_to_tell": 3}}, "doubts": ["Some of these results are doubtful; see the notes after them."], "notes_on_the_results": {"doubts": ["With 10, 12, 13, 14 in the cell, atoms of the slab move by up to 1.5 Å, which the listed structures don't show. So those energies include a lifting of atoms or a rebuilding of the face, which wasn't searched for itself. They can lie several eV a cell above the lowest, so no further copy's energy is listed between such a row and the next."]}, "run_times": ["a search for a fragment's layers with the learned potential PET-MAD (104 atoms): 1,928 s on 16 vCPUs (AMD EPYC).", "anneals by molecular dynamics, and relaxations with a learned potential, and not DFT, 9 runs (66 to 96 atoms): 82 to 138 s each on one shared H100.", "relaxations with a learned potential, and not DFT, 9 runs (66 to 96 atoms): 1 to 2 s each on one shared H100.", "rev-vdW-DF2 relaxation of a slab in our DFT code, 30 runs (64 to 96 atoms): 18 to 310 s each on 16 vCPUs (AMD EPYC, Intel Xeon).", "rev-vdW-DF2 single point on a slab in our DFT code, with a search for lower electronic states, 10 runs (64 to 92 atoms): 18 to 323 s each on 16 vCPUs (AMD EPYC).", "r²SCAN+rVV10 single point on a slab in our DFT code, with a search for lower electronic states, 9 runs (64 to 92 atoms): 67 to 179 s each on 16 vCPUs (AMD EPYC).", "optB88-vdW single point on a slab in our DFT code, with a search for lower electronic states, 9 runs (64 to 92 atoms): 24 to 55 s each on 16 vCPUs (AMD EPYC).", "RPBE single point on a slab in our DFT code, with a search for lower electronic states, 9 runs (64 to 92 atoms): 18 to 41 s each on 16 vCPUs (AMD EPYC).", "rev-vdW-DF2 force constants of an adsorbate by finite differences in our DFT code, 8 runs (66 to 92 atoms): 118 to 228 s each on 16 vCPUs (AMD EPYC)."]}